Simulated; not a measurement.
{"formula": "SrPdCuZn", "space_group": "R3m", "property": "relaxed structure and formation energy", "method": {"name": "r²SCAN", "program": "dft", "known_error": "On alloys and other crystals with few anions or none in our tests, it missed measured formation enthalpies by 0.05 eV per atom and volumes by 1.5% on average. Its competing phases and elements may have used any of our builds. Put on one zero, their energies agreed within 0.13 meV per atom in nine of ten, but about one magnetic run in fifty ended in another state."}, "notes": ["A learned potential took the relaxation's first steps, and DFT finished it. No distortion of lower symmetry was looked for, except any that an order of spins or orbitals brings, so the crystal may be unstable against one.", "The hull is built from a list of measured and predicted phases of these elements, in the same method. Most of those were relaxed by a learned potential and then loosely by DFT, which in a few left the potential's cell as it was.", "In our tests the cohesive energies of 22 transition metals missed by 0.4 eV per atom on average, and a compound carries its elements' errors in proportion.", "The states at the Fermi level are averaged over about 0.1 eV.", "Our list of phases has no other structure of this formula, so none was compared."], "values": {"formation_energy_eV_per_atom": -0.407, "energy_above_hull_meV_per_atom": 23, "cohesive_energy_eV_per_atom": 3.22, "band_gap_eV": 0.0, "states_at_fermi_level_per_eV_per_atom": 0.39, "unenhanced_sommerfeld_coefficient_mJ_per_K2_per_mol_of_atoms": 0.93, "density_g_per_cm3": 6.26, "volume_Å3_per_atom": 21.42, "magnetic_order": "none", "dimensions_of_bonding": 3, "is_polar": true, "nearest_neighbours_Å": {"Cu–Zn": 2.53, "Pd–Zn": 2.53, "Sr–Cu": 3.01}, "neighbours": {"Sr": "4 Cu (1 at 3.01 and 3 at 3.37 Å), 4 Pd (1 at 3.06 and 3 at 3.34 Å) and 6 Zn (3 at 3.62 and 3 at 3.65 Å)", "Pd": "3 Zn at 2.53 Å, 3 Cu at 2.63 Å and 4 Sr (1 at 3.06 and 3 at 3.34 Å)", "Cu": "3 Zn at 2.53 Å, 3 Pd at 2.63 Å and 4 Sr (1 at 3.01 and 3 at 3.37 Å)", "Zn": "3 Cu at 2.53 Å, 3 Pd at 2.53 Å and 6 Sr (3 at 3.62 and 3 at 3.65 Å) [distorted icosahedron]"}, "lowest_mixture_of_other_formulas": [{"formula": "SrPdZn", "space_group": "P6_3/mmc", "share_of_atoms": 0.654, "formation_energy_eV_per_atom": -0.573, "structure_is_from": "Alexandria"}, {"formula": "SrCu13", "space_group": "Fm-3c", "share_of_atoms": 0.269, "formation_energy_eV_per_atom": -0.031, "structure_is_by_analogy": true}, {"formula": "SrPd3Zn2", "space_group": "P6/mmm", "share_of_atoms": 0.038, "formation_energy_eV_per_atom": -0.676, "structure_is_from": "Alexandria"}, {"formula": "SrPd2Zn3", "space_group": "P6/mmm", "share_of_atoms": 0.038, "formation_energy_eV_per_atom": -0.558, "structure_is_from": "OQMD"}], "energy_above_that_mixture_meV_per_atom": 23}, "structure": {"cell": {"a": 4.334, "c": 15.805}, "sites": [["Sr", "3a", 0, 0, 0], ["Pd", "3a", 0, 0, 0.1936], ["Cu", "3a", 0, 0, 0.8099], ["Zn", "3a", 0, 0, 0.5016]], "relaxed_in": "r²SCAN", "before_relaxation": {"source": "a calculated one from the Alexandria database", "space_group": "R3m", "cell": {"a": 4.396, "c": 15.799}, "sites": [["Sr", "3a", 0, 0, 0], ["Pd", "3a", 0, 0, 0.1953], ["Cu", "3a", 0, 0, 0.8082], ["Zn", "3a", 0, 0, 0.502]]}}, "notes_on_the_results": {"notes": ["The formation energy is relative to fcc Sr (ferromagnetic in r²SCAN, unlike the real metal; the moments lower that metal by about 8 meV per Sr atom), fcc Pd (ferromagnetic in r²SCAN, unlike the real metal; the moments lower that metal by about 10 meV per Pd atom), fcc Cu and hcp Zn.", "No lower state came from starting with parallel spins."]}, "run_times": {"relaxation_and_ground_state": ["The learned potential PET-MAD, first guess at the structure, which DFT may not use (4 atoms): 11 s on 4 vCPUs (AMD EPYC).", "r²SCAN single point, 4 runs (4 atoms): from 5 s (128 k-points, spin-polarised) to 13 s (448 k-points, spin-polarised, light settings) on 4 vCPUs (AMD EPYC), summing to 36 s.", "r²SCAN relaxation (4 atoms, 500 k-points, 5 steps): 18 s on 4 vCPUs (AMD EPYC).", "r²SCAN relaxation (4 atoms, 2,560 k-points, 6 steps): 17 s on 16 vCPUs (AMD EPYC).", "r²SCAN single point with band energies (4 atoms, 675 k-points, bands at 264 k-points): 21 s on 4 vCPUs (AMD EPYC).", "Together these used 10 vCPU-minutes."]}}